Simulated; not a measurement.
{"formula": "Ba4PbCl10", "space_group": "R-3m", "property": "lattice thermal conductivity", "of": {"temperature_K": 600}, "method": {"name": "the phonons' Boltzmann equation with three-phonon, four-phonon and isotope scattering, and wave-like tunnelling between branches, on forces from r²SCAN+rVV10", "program": "The DFT code, phono3py 4.13 and FourPhonon 1.3, with our own scripts for the force constants", "known_error": "In our tests near 300 K, some in PBEsol, crystals that were too anharmonic for this method or had imaginary modes came out at 0.3 to 4 times the measured value."}, "notes": ["The crystal is taken as perfectly ordered, and any mixing of its elements on one kind of site, as in a solid solution, would usually lower the conductivity, and greatly if their masses differ widely.", "An element's sites are numbered in the order in which the structure lists them.", "Wavevectors q are in the reciprocal axes of the conventional cell.", "The vibrations are calculated without spin–orbit coupling, which can shift them with such heavy atoms.", "The remaining notes are on the crystal's structure and ground state.", "Without spin–orbit coupling, the gap in r²SCAN+rVV10 of a halide of Tl or Pb is typically about 10% too narrow.", "With spin–orbit coupling a gap in r²SCAN+rVV10 is usually too narrow, so it needn't be nearer the real one than the gap without."], "caution": "Some of these results are doubtful; see the notes after them.", "values": {"conductivity_W_per_m_K": null}, "structure": {"cell": {"a": 5.117, "c": 62.314}, "sites": [["Ba", "6c", 0, 0, 0.2007], ["Ba", "6c", 0, 0, 0.3978], ["Pb", "3a", 0, 0, 0], ["Cl", "6c", 0, 0, 0.0474], ["Cl", "6c", 0, 0, 0.1499], ["Cl", "6c", 0, 0, 0.2516], ["Cl", "6c", 0, 0, 0.3474], ["Cl", "6c", 0, 0, 0.4487]], "relaxed_in": "r²SCAN+rVV10", "starting_structure": "a calculated one, made by putting other elements into a structure from the Materials Project or the Crystallography Open Database and relaxing it with the learned potential PET-OMat"}, "ground_state": {"method": "r²SCAN+rVV10", "program": "dft", "energy_above_hull_meV_per_atom": 22, "magnetic_order": "none"}, "notes_on_the_results": {"notes": ["The conductivity isn't settled, since in displacements as large as thermal motion's at 600 K the cubic forces are 36.7% of the harmonic ones, and we trust force constants of the lattice at rest only up to 30%. The fitted force constants give no imaginary phonon.", "Its phonons' widths are on average 30.8% of their frequencies, counting none as over 100%, where we trust this perturbation theory only up to 8%. Without four-phonon scattering, whose calculated rates are unsure once they are so high, the mean width would be 17.7%. The solution itself came to 0.36 W/(m K), as a mean over directions. That and the figures below may be far off, and count as no values. In our tests, crystals that were too anharmonic mostly came out at 0.4 to 0.9 times their measured conductivities, but CuI at 4 times. The force constants were fitted to the forces in 84 randomly displaced supercells, with Born charges found by perturbation theory with r²SCAN.", "By direction, the solution came to 0.37 W/(m K) in the plane of a and b, and 0.34 along c.", "The heat capacity is 1.31 MJ/(m³ K). In displacements as large as classical thermal motion's, the cubic forces are 37% of the harmonic ones. The strongest bonds set that figure, which says little of a loosely held atom. Over all the modes, most of which carry little heat, the phonons' widths are on average 30.8% of their frequencies, and would be 17.7% without four-phonon scattering. Four-phonon collisions make 42% of the scattering of those that carry the heat.", "Half of the heat is carried by phonons below 61 cm⁻¹, and nine tenths below 155, in a spectrum that reaches 209. Half is carried by free paths of over 0.56 nm, in modes that hold 5.9% of the heat capacity. Half is carried by phonons that are faster than 1.5 km/s, and half by those that live longer than 0.39 ps. These medians follow whichever modes still carry the heat, so more scattering can raise them.", "By frequency, in steps of 20 cm⁻¹ from zero, the shares of the heat are 16, 14, 19, 12, 4, 5, 12, 12 and 4%, with 3% above 180. By branch, counted from the lowest at each wavevector, the first 6 carry 2, 14, 9, 7, 4 and 4%, and the other 39 together 61%.", "These are the 8 modes with the largest shares of the heat on this mesh of 507 wavevectors, each with its number of equivalent wavevectors, its frequency, speed and lifetime, and their joint share: branch 2 at q = (1/13, 0, 0), ×6, 12 cm⁻¹, 2.1 km/s, 12 ps, 7.7%; branch 3 at q = (0, 0, 1), a wave that triples the cell, ×2, 19 cm⁻¹, 3.5 km/s, 9.4 ps, 6.2%; branch 2 at q = (1/13, 1/13, 1), ×12, 20 cm⁻¹, 1.8 km/s, 3.0 ps, 1.9%; branch 2 at q = (0, 2/13, 1), ×6, 24 cm⁻¹, 1.8 km/s, 3.7 ps, 1.2%; branch 4 at q = (1/13, 2/13, 1), ×12, 33 cm⁻¹, 1.6 km/s, 2.5 ps, 1.1%; branch 7 at q = (1/13, 1/13, 1), ×12, 43 cm⁻¹, 2.7 km/s, 0.56 ps, 0.8%; branch 2 at q = (2/13, 0, 0), ×6, 23 cm⁻¹, 1.9 km/s, 2.1 ps, 0.8%; branch 7 at q = (0, 2/13, 1), ×6, 46 cm⁻¹, 2.6 km/s, 1.1 ps, 0.7%. The modes nearest Γ also stand for the longer waves that the mesh misses, so their shares, and those of the lowest frequencies, depend on the mesh. The four-phonon rates are sampled at random, so the lifetime and share of a mode that is scattered mostly that way can be far off.", "It would be 47% higher without four-phonon scattering, the same with one isotope of each element, and the same by relaxation times. Tunnelling between modes gives 65% of it, or 0.23 W/(m K), which is left out of the shares of the heat above. Our own correction for the longest sound waves, which phono3py's mesh samples poorly, gives 3% of the conductivity. In grains of 100 nm, whose walls scatter every phonon, it is 0.35 W/(m K), or 97% as much. That includes 0.23 W/(m K) of tunnelling, which was calculated again with the walls' scattering added to the modes' widths. Of the heat in those grains, tunnelling aside, half is carried below 65 cm⁻¹ and nine tenths below 156, and the lowest three branches carry 22%. With tunnelling, the conductivity within such a grain is 0.37 W/(m K) along a, 0.37 along b and 0.33 along c. Tunnelling isn't calculated again for the mean values without four-phonon scattering and with one isotope of each element, but is held at 0.23 W/(m K).", "By the fitted force constants, the lowest optical mode at Γ is 22 cm⁻¹, moving the atoms mostly perpendicular to c, with 76% of its kinetic energy on Pb and 17% on Ba (15% on Ba1); and the lowest mode of the waves that double the cell, at q = (0, 1/2, 1), is 11 cm⁻¹, moving the atoms mostly perpendicular to c, with 100% of its kinetic energy on Pb. Under 40 cm⁻¹ the fit can be off by tens of cm⁻¹, and can hide a weak instability. A mode can be low because its atoms are heavy, so these shares needn't show which atom is held most loosely.", "At 600 K its phonons are strongly damped. Heat then also shifts their frequencies, which is left out, and can change the value by a third or more.", "A separate calculation of its harmonic spectrum, by frozen waves, found no imaginary mode at its own wavevectors."]}, "run_times": {"this_property": ["Drawing of randomly displaced supercells: 1 s on 4 vCPUs (AMD EPYC).", "r²SCAN+rVV10 single point, 88 runs: from 5 s (45 atoms, 3 k-points) to 32 s (60 atoms, 4 k-points) on 16 vCPUs, summing to 22 min.", "r²SCAN DFPT permittivity and Born charges with their ground state (15 atoms, 25 k-points, further k-points of its own for the field's response): 31 s on 16 vCPUs (Intel Xeon).", "phono3py and FourPhonon, phonon Boltzmann transport with three-phonon scattering and randomly sampled four-phonon processes, after a fit of force constants to given forces (15 atoms, 507 three-phonon q-points): 2.8 min on 16 vCPUs (AMD EPYC).", "Together these used 6.9 vCPU-hours."]}}